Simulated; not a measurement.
{"formula": "Na2(HF2)F2", "space_group": "P2/m", "property": "refractive index and optical absorption", "method": {"name": "r²SCAN by independent particles, moved to HSE06's gap, without excitons, local fields, phonons or spin–orbit coupling", "program": "dft", "known_error": "We have no test on magnets, and in our tests on 54 other crystals with direct gaps over 1.2 eV, it missed the refractive index measured below the gap by 3% on average."}, "notes": ["In a magnet one shift for all transitions is crude, and those within an ion's own shell, which colour many such crystals, are missing.", "The onsets share the error of HSE06's gap. We have no test on such magnets, and in our tests on 44 magnetic insulators of 3d metals HSE06 missed the measured gap by 0.7 eV on average.", "Coordinates of k are in the reciprocal axes of the conventional cell.", "The remaining notes are on the crystal's structure and ground state.", "Where the moments lie on non-metals, the gap in r²SCAN can be far narrower than a hybrid functional's.", "r²SCAN can choose the wrong magnetic order, or give one to a crystal that really has none."], "caution": "The crystal's structure or ground state is in some doubt; see the notes after the results.", "structure": {"cell": {"a": 4.642, "b": 3.512, "c": 5.969, "beta": 110.8}, "sites": [["Na", "1a", 0, 0, 0], ["Na", "1h", 0.5, 0.5, 0.5], ["H", "1c", 0, 0, 0.5], ["F", "2m", 0.1678, 0, 0.4018], ["F", "2n", 0.35, 0.5, 0.0805]], "relaxed_in": "r²SCAN", "starting_structure": "a calculated one from the Materials Project"}, "values": {"refractive_index_at_long_wavelengths": 1.37, "electronic_permittivity": 1.88, "refractive_index_at_589_nm": 1.39, "refractive_index_at_589_nm_by_polarisation": {"at 48° from c": 1.27, "along b": 1.27, "at 27° from a": 1.61}, "birefringence_at_long_wavelengths": 0.302, "birefringence_at_589_nm": 0.348, "abbe_number": 21, "onset_of_direct_absorption_at_1_per_μm_eV": 4.23, "onset_above_band_gap_eV": 0.04, "onset_of_direct_absorption_at_10_per_μm_eV": 4.93, "direct_absorption_at_589_nm_per_μm": 0, "efficiency_of_an_ideal_solar_cell_0.5_μm_thick_by_direct_absorption_percent": 0.0}, "ground_state": {"method": "r²SCAN", "program": "dft", "energy_above_hull_meV_per_atom": 41, "magnetic_order": "ferromagnetic", "kind_of_order_is_decided_in_this_method": false}, "notes_on_the_results": {"notes": ["Every transition is moved up by 1.95 eV, which makes the least direct gap 4.20 eV, as in HSE06. That is also its band gap.", "The transition across r²SCAN's least direct gap, at the zone-boundary point k = (0.5, 0, −0.5), is weak: its Kane energy 2|p|²/m is 0.01 eV, as a mean over polarisations. No transition at that point up to 3.0 eV higher has a mean Kane energy of 1 eV.", "Some polarisation reaches 1 per μm at 4.22 eV, and at 5.26 eV all of them do, a spread of 1.04 eV. The first polarisation lies nearly perpendicular to the bc plane and the last at 49° from c, 48° apart. In between, the strongest absorption falls back to 0.78 per μm, at 4.54 eV.", "Up to 11 eV, the mean ε₂, smoothed by 0.1 eV, has peaks of 0.23 at 4.4 eV and 3.2 at 5.3 eV.", "The remaining notes are on the crystal's structure and ground state.", "The magnetic order is undecided, since the lowest states are too close to rank with confidence.", "The gap depends on the order: in r²SCAN and on the same k-points, another state, with opposed spins and no net moment, has a gap that is 0.10 eV wider."]}, "run_times": {"this_property": ["HSE06 single point with band energies (7 atoms, 80 k-points, bands at 6 k-points, spin-polarised): 17 s on 16 vCPUs (Intel Xeon).", "r²SCAN single point with independent-particle optics (7 atoms, 432 k-points, 45 bands, k·p interpolation between the k-points, spin-polarised): 64 s on 4 vCPUs (Intel Xeon).", "r²SCAN single point with independent-particle optics (7 atoms, 432 k-points, 1 k-point for the optics, 11 empty bands, spin-polarised): 65 s on 4 vCPUs (Intel Xeon).", "Together these used 13 vCPU-minutes."]}}